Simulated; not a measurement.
{"formula": "Au2S", "space_group": "Cmcm", "property": "relaxed structure and formation energy", "method": {"name": "r²SCAN", "program": "our DFT code", "known_error": "On compounds other than oxides and halides in our tests, it missed measured formation enthalpies by 0.06 eV per atom and volumes by 1.6% on average. Its competing phases and elements may have used any of our builds. Put on one zero, their energies agreed within 0.13 meV per atom in nine of ten, but about one magnetic run in fifty ended in another state."}, "notes": ["A learned potential took the relaxation's first steps, and DFT finished it. No distortion of lower symmetry was looked for, except any that an order of spins or orbitals brings, so the crystal may be unstable against one.", "The values with spin–orbit coupling rest on a further run, with no atom moved. All the others leave it out. In our tests on six compounds, our DFT code and VASP differed by 0.01 eV per atom on average in the coupling's effect on the formation energy.", "The hull is built from a list of measured and predicted phases of these elements, in the same method. Most of those were relaxed by a learned potential and then loosely by DFT, which in a few left the potential's cell as it was.", "In our tests the cohesive energies of 22 transition metals missed by 0.4 eV per atom on average, and a compound carries its elements' errors in proportion.", "A label such as Au1 counts that element's sites, in the structure's order.", "The formation energy is relative to fcc Au and orthorhombic S₈."], "caution": "Some of these results are doubtful; see the notes after them.", "structure": {"cell": {"a": 4.496, "b": 8.749, "c": 7.28}, "sites": [["Au", "4a", 0, 0, 0], ["Au", "4c", 0, 0.2606, 0.25], ["S", "4c", 0, 0.8361, 0.25]], "relaxed_in": "r²SCAN", "before_relaxation": {"source": "a calculated one from the Alexandria database", "space_group": "Cmcm", "cell": {"a": 4.533, "b": 8.913, "c": 7.357}, "sites": [["Au", "4a", 0, 0, 0], ["Au", "4c", 0, 0.2584, 0.25], ["S", "4c", 0, 0.838, 0.25]]}}, "values": {"formation_energy_eV_per_atom": -0.034, "energy_above_hull_meV_per_atom": 78, "cohesive_energy_eV_per_atom": 3.3, "band_gap_eV": 0.46, "gap_is_direct": false, "least_direct_gap_eV": 0.69, "density_g_per_cm3": 9.88, "volume_Å3_per_atom": 23.86, "magnetic_order": "none", "formation_energy_with_spin_orbit_eV_per_atom": -0.014, "band_gap_with_spin_orbit_eV": 0.41, "least_direct_gap_with_spin_orbit_eV": 0.61, "dimensions_of_bonding": 3, "is_polar": false, "nearest_neighbours_Å": {"Au–S": 2.32}, "neighbours": {"Au1": "2 S at 2.32 Å (180° apart) and 2 Au at 2.92 Å", "Au2": "2 S at 2.34 Å (147° apart) and 2 Au at 2.92 Å", "S": "4 Au (2 at 2.32 and 2 at 2.34 Å)"}, "lowest_mixture_of_other_formulas": [{"formula": "AuS", "space_group": "C2/m", "share_of_atoms": 0.667, "formation_energy_eV_per_atom": -0.126, "structure_is_from": "our own calculations"}, {"formula": "Au", "share_of_atoms": 0.333}], "energy_above_that_mixture_meV_per_atom": 50}, "measured": ["Measured on Au2S (cubic, Pn-3m): density 11 g/cm³ (298 K).", "Measured on Au2S (Pn-3m): volume 21.09 Å³/atom (diffraction)."], "notes_on_the_results": {"notes": ["With a gap as narrow as this crystal's, r²SCAN can put the wrong valley lowest, as it does in Ge.", "The crystal lies 78 meV per atom above another structure of this formula, a measured one (COD 1510461) in space group Pn-3m. That structure has a formation energy of −0.112 eV per atom and 24.5 Å³ per atom, and is listed with 6 atoms in its primitive cell. On its own mesh of k-points, that structure's gap is 2.4 eV in r²SCAN.", "The relaxed crystal is itself among the listed phases, one built by analogy.", "No moments survive from a start with parallel spins.", "The band gap is indirect, from a point near k = (0.14, 0, 0) to a point near k = (0, 0.12, 0). At their nearest, the two edges' k-points lie 0.21 Å⁻¹ apart. The least direct gap lies at Γ. Here k is in the reciprocal axes of the conventional cell.", "In r²SCAN, a gap as narrow as this crystal's is often half the real one, or less."]}, "run_times": {"relaxation_and_ground_state": ["The learned potential PET-MAD, first guess at the structure, which DFT may not use (6 atoms): 16 s on 4 vCPUs (Intel Xeon).", "Our DFT code, r²SCAN single point, 4 runs (6 atoms): from 7 s (75 k-points, spin-polarised) to 11 s (320 k-points) on 4 vCPUs (AMD EPYC), summing to 34 s.", "Our DFT code, r²SCAN relaxation (6 atoms, 120 k-points, 6 steps): 12 s on 4 vCPUs (AMD EPYC).", "Our DFT code, r²SCAN single point with band energies, 4 runs (6 atoms, 180 k-points): from 7 s (bands at 11 k-points) to 15 s (bands at 149 k-points) on 4 vCPUs (AMD EPYC), summing to 39 s.", "Our DFT code, r²SCAN+SOC single point with band energies (6 atoms, 108 k-points, bands at 12 k-points): 18 s on 4 vCPUs (AMD EPYC).", "Together these used 7.9 vCPU-minutes."]}}